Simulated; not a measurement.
{"formula": "TiV", "space_group": "Pm", "property": "Bader charges", "method": {"name": "r²SCAN, with Bader's analysis of the density", "program": "our DFT code", "known_error": "In our tests on over 100 crystals, our DFT code's and VASP's mean charges of an element differed by 0.01 e in the median, and by about 0.3 e at most, in perchlorates, where our DFT code's match a calculation with all the electrons."}, "notes": ["Sites are numbered by element in the order of the structure's list, and are given only where an element's atoms differ by 0.05 e or more.", "A Bader charge is not an oxidation state: in a salt it's usually smaller, and in an alloy it also counts how the atoms share the space.", "Our own script averages the atoms' charges, and gives any maximum of the density on a bond between two like atoms of a non-metal or metalloid to those atoms.", "Electrons between the atoms, as in an electride, count as an atom's unless the density has a maximum there.", "The remaining notes are on the crystal's structure and ground state.", "A non-collinear magnetic order, of which none was calculated, may be lower.", "r²SCAN can give a metal moments that are too large, or that the real one lacks, and can choose the wrong order.", "r²SCAN's large moments on V made several metals' volumes over 5% too large in our tests."], "values": {"mean_charges_e": {"Ti": 0.49, "V": -0.49}, "charges_of_unlike_sites_e": {"Ti1": 0.43, "Ti2": 0.55, "Ti3": 0.42, "Ti4": 0.61, "Ti5": 0.46, "V1": -0.55, "V2": -0.43, "V3": -0.32, "V4": -0.69, "V5": -0.49}, "mean_basin_volumes_Å3": {"Ti": 14.3, "V": 17.6}}, "structure": {"cell": {"a": 5.261, "b": 4.494, "c": 6.879, "beta": 101.66}, "sites": [["Ti", "1a", 0, 0, 0], ["Ti", "1a", 0.1856, 0, 0.42], ["Ti", "1a", 0.5732, 0, 0.1915], ["Ti", "1b", 0.6761, 0.5, 0.9022], ["Ti", "1b", 0.8663, 0.5, 0.3294], ["V", "1a", 0.3814, 0, 0.8015], ["V", "1a", 0.7805, 0, 0.6094], ["V", "1b", 0.0875, 0.5, 0.7145], ["V", "1b", 0.2769, 0.5, 0.1085], ["V", "1b", 0.4684, 0.5, 0.5137]], "relaxed_in": "r²SCAN", "starting_structure": "a calculated one from the Open Quantum Materials Database"}, "ground_state": {"method": "r²SCAN", "program": "our DFT code", "energy_above_hull_meV_per_atom": 34, "magnetic_order": "antiferromagnetic"}, "run_times": {"this_property": ["Our DFT code, r²SCAN single point with Bader charges (20 atoms, 280 k-points, spin-polarised): 3.0 min on 16 vCPUs (Intel Xeon)."]}}